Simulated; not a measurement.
{"formula": "Co2TaTe6", "space_group": "C2/m", "property": "plasma frequency and Fermi velocity", "method": {"name": "r²SCAN+rVV10", "program": "The DFT code and BoltzTraP2 26.3.1", "known_error": "In our tests on 28 metals, its plasma frequencies missed the measured ones by 13% in the median and were mostly too high, most of all in the magnets Fe and FeSn, at 1.7 and 2.6 times the measured."}, "notes": ["BoltzTraP2 interpolated the bands from 700 irreducible k-points. The sums over the Fermi surface are at 300 K, without spin–orbit coupling. The plasma frequency is Drude's, unscreened. All electrons are taken to have one mean free path λ, which isn't calculated. Correlations that make electrons heavier are left out."], "values": {"plasma_frequency_eV": 1.58, "rms_fermi_velocity_1e5_m_per_s": 3.34, "resistivity_times_mean_free_path_1e-16_ohm_m2": 69.7, "lowest_plasma_frequency_eV": 1.01, "highest_plasma_frequency_eV": 2.16, "resistivity_times_mean_free_path_along_best_axis_1e-16_ohm_m2": 39.0, "resistivity_times_mean_free_path_along_worst_axis_1e-16_ohm_m2": 174}, "structure": {"cell": {"a": 13.595, "b": 3.676, "c": 10.504, "beta": 120.15}, "sites": [["Co", "4i", 0.3445, 0, 0.6831], ["Ta", "2a", 0, 0, 0], ["Te", "4i", 0.0083, 0, 0.2676], ["Te", "4i", 0.3055, 0, 0.4183], ["Te", "4i", 0.3249, 0, 0.9128]], "relaxed_in": "r²SCAN+rVV10", "starting_structure": "a calculated one from the Open Quantum Materials Database"}, "ground_state": {"method": "r²SCAN+rVV10", "program": "dft", "energy_above_hull_meV_per_atom": 44, "magnetic_order": "none"}, "notes_on_the_results": {"notes": ["The plasma frequency is 2.16 eV along b, 1.35 at 5° from a and 1.01 at 5° from the normal to the ab plane, with a root mean square of 1.58. On their own k-mesh, these sums have 0.22 states per eV and atom at the Fermi level.", "The resistivity times λ is 39.0 × 10⁻¹⁶ Ω m² along b, 86.1 along a and 174 normal to the ab plane, with a harmonic mean of 69.7."]}, "run_times": {"this_property": ["r²SCAN+rVV10 single point with band energies, 5 runs (9 atoms, 225 k-points): from 10 s (bands at 320 k-points) to 24 s (bands at 700 k-points) on 16 vCPUs (AMD EPYC), summing to 78 s.", "BoltzTraP2, band interpolation and Boltzmann transport, 3 runs (9 atoms, 4 bands): from 2 s (111 irreducible k-points) to 3 s (700 irreducible k-points) on 4 vCPUs (AMD EPYC), summing to 7 s.", "Together these used 21 vCPU-minutes."]}}